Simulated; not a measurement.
{"material": "amorphous Sn₀.₈Si₀.₂O₂ on GaN", "family": "amorphous insulators on GaN and silicon carbide", "design": {"channel": "GaN", "host": "Sn", "guest": "Si", "share": 0.2, "nitrogen": 0}, "what": "one cell of amorphous Sn₀.₈Si₀.₂O₂", "formula": "Sn28O70Si7", "method": "Quenched from the melt with the learned potential PET-MAD, which also gave the vibrations, and relaxed with its cell in r²SCAN (our DFT code). The gap with vibrations is from one snapshot, so its difference from the gap at rest is noisy. A gap is at Γ. It passes over one filled level for every 20 anions, and up to as many empty ones that are spread over fewer than ten atoms. The optical permittivity is from r²SCAN in VASP.", "check_against_measurements": {"summary": "Barriers for holes were compared with 18 photoemission values from three groups, mostly of simple oxides on GaN. A change of insulator within one group's values was 0.63 eV off, against 1.03 eV for predicting no change, but among the metal oxides alone it was hardly better than predicting no change. Barriers for electrons failed the same check (1.6 eV off, no better than no change), and oxynitrides, the interface's own dipole and the other properties are unchecked.", "properties": {"barrier for holes": {"bar": "missed, with an error in a change of 0.63 eV, where 0.5 was allowed and predicting no change gives 1.03", "least_change_taken_as_resolved": "0.65 eV"}}, "failed": {"barrier for electrons": "an error in a change of 1.63 eV, against a bar of 0.50 and 1.60 for predicting no change"}}, "known_limit": "Against 12 measured cases on GaN and SiC, ten of this method's conduction edges were within about 0.8 eV, as often high as low. MgO's was about 3 eV too low, and that of an oxide of Al and Ti 1.5 eV too high. So a change in the barrier for electrons between insulators was no better than predicting none.", "caveats": ["By our own rule, a cell is partly crystallised if its cations' strongest Bragg peak is over half a perfect crystal's. Glassy ones have 0.15 to 0.4 of it, and some lie between.", "The hybrid's gaps of these glasses can miss those of real films by about 2 eV either way. Silica's is 9.9 eV against a measured 8.9 (Afanas'ev and Stesmans, 2000), and MgO's barriers on GaN are 2.3 eV for holes and 0.1 for electrons, against a measured 1.2 and 2.8 (Supardan and colleagues, 2019)."], "quench_ps": 14.4, "partly_crystallised": false, "density_g_cm3": 4.964, "optical_permittivity_zz": 3.386, "gap_ev": {"r2scan": 1.967, "hse06": 3.022, "dielectric_dependent_pbe0": 4.198, "dielectric_dependent_pbe0_with_vibrations": 4.076}, "cations": {"Si": {"anions_around": 4.0, "median_bond_angstrom": 1.637}, "Sn": {"anions_around": 5.536, "median_bond_angstrom": 2.063}}, "largest_force_left_ev_angstrom": 0.018, "structure_from_learned_potential": {"lattice_angstrom": [[11.637, 0.0, 0.0], [0.0, 11.637, 0.0], [0.0, 0.0, 11.637]], "sites_fractional": [["Sn", 0.197, 0.7531, 0.3892], ["O", 0.9351, 0.5622, 0.188], ["Sn", 0.7437, 0.7836, 0.9919], ["Sn", 0.8046, 0.9596, 0.3439], ["Si", 0.84, 0.2502, 0.4018], ["O", 0.384, 0.5044, 0.639], ["O", 0.0844, 0.996, 0.7303], ["Sn", 0.6751, 0.2067, 0.6], ["Sn", 0.9389, 0.6735, 0.3109], ["O", 0.1659, 0.2383, 0.1631], ["Sn", 0.1742, 0.1492, 0.7809], ["O", 0.6248, 0.6023, 0.7306], ["O", 0.661, 0.8123, 0.1407], ["O", 0.3004, 0.0018, 0.5761], ["O", 0.5671, 0.5344, 0.4794], ["O", 0.3496, 0.8193, 0.9126], ["O", 0.0117, 0.2161, 0.741], ["Sn", 0.0739, 0.2704, 0.5512], ["O", 0.8849, 0.5969, 0.689], ["O", 0.5526, 0.0944, 0.587], ["O", 0.3908, 0.2788, 0.9985], ["Sn", 0.3971, 0.3057, 0.823], ["O", 0.2191, 0.2299, 0.6328], ["Si", 0.8164, 0.5403, 0.1171], ["Si", 0.4436, 0.2102, 0.113], ["O", 0.2372, 0.4363, 0.1363], ["Sn", 0.7622, 0.7121, 0.6954], ["O", 0.0542, 0.6481, 0.4392], ["O", 0.3189, 0.6738, 0.5079], ["O", 0.794, 0.1424, 0.7062], ["O", 0.2309, 0.3447, 0.8428], ["O", 0.4656, 0.2941, 0.6586], ["O", 0.914, 0.0553, 0.8782], ["O", 0.8404, 0.9665, 0.5067], ["Si", 0.3738, 0.853, 0.0432], ["O", 0.7294, 0.9798, 0.0127], ["O", 0.9219, 0.1955, 0.1005], ["Sn", 0.2409, 0.6987, 0.8646], ["Si", 0.9041, 0.3154, 0.0165], ["O", 0.3434, 0.4258, 0.416], ["O", 0.0681, 0.769, 0.2418], ["O", 0.4048, 0.74, 0.1216], ["Sn", 0.2905, 0.304, 0.3143], ["Sn", 0.1931, 0.3291, 0.0102], ["O", 0.7082, 0.572, 0.2041], ["Sn", 0.2006, 0.0663, 0.1132], ["O", 0.3497, 0.5768, 0.9419], ["O", 0.1066, 0.808, 0.8917], ["Sn", 0.5503, 0.4571, 0.6411], ["O", 0.173, 0.667, 0.0357], ["O", 0.8484, 0.2648, 0.8983], ["O", 0.9156, 0.8445, 0.9914], ["O", 0.3525, 0.1391, 0.7802], ["Sn", 0.6066, 0.9965, 0.134], ["Sn", 0.8892, 0.0264, 0.0558], ["O", 0.2739, 0.6322, 0.2923], ["O", 0.1249, 0.0618, 0.2749], ["O", 0.36, 0.1022, 0.1438], ["O", 0.1067, 0.8778, 0.4745], ["O", 0.5902, 0.6741, 0.981], ["Sn", 0.3878, 0.1446, 0.5947], ["O", 0.1974, 0.6416, 0.7077], ["O", 0.8023, 0.7728, 0.342], ["O", 0.6499, 0.0042, 0.2958], ["Sn", 0.0851, 0.8124, 0.0735], ["Sn", 0.5002, 0.6075, 0.8546], ["O", 0.926, 0.8356, 0.6783], ["O", 0.2488, 0.8968, 0.0955], ["O", 0.3253, 0.1656, 0.418], ["O", 0.8863, 0.1259, 0.3439], ["O", 0.1735, 0.1542, 0.956], ["Sn", 0.0212, 0.211, 0.2633], ["O", 0.8156, 0.4078, 0.0706], ["Sn", 0.6869, 0.6558, 0.4211], ["Si", 0.3232, 0.6278, 0.6428], ["O", 0.8889, 0.9407, 0.2009], ["Sn", 0.4194, 0.5697, 0.3782], ["O", 0.7074, 0.2333, 0.4333], ["Sn", 0.3049, 0.589, 0.1221], ["O", 0.0591, 0.9854, 0.0539], ["O", 0.9049, 0.2801, 0.5228], ["O", 0.6924, 0.3691, 0.6413], ["Sn", 0.964, 0.5437, 0.5531], ["O", 0.4791, 0.9382, 0.0439], ["O", 0.5718, 0.1607, 0.0966], ["Sn", 0.9955, 0.9599, 0.5736], ["O", 0.8157, 0.6297, 0.0106], ["O", 0.8982, 0.3308, 0.3029], ["O", 0.4574, 0.5378, 0.1978], ["O", 0.5124, 0.4356, 0.825], ["O", 0.543, 0.6985, 0.3341], ["O", 0.0805, 0.4361, 0.5914], ["O", 0.0733, 0.0987, 0.5045], ["Si", 0.8892, 0.1756, 0.7992], ["O", 0.028, 0.3706, 0.9987], ["O", 0.7556, 0.8157, 0.8268], ["Sn", 0.2207, 0.0191, 0.4248], ["O", 0.4302, 0.2965, 0.2205], ["O", 0.2892, 0.8861, 0.3409], ["O", 0.8416, 0.568, 0.4306], ["Sn", 0.5667, 0.6678, 0.1605], ["O", 0.6915, 0.7582, 0.5534], ["O", 0.1254, 0.2957, 0.3796], ["Sn", 0.9743, 0.8945, 0.8286], ["O", 0.4005, 0.6971, 0.741]]}, "structure_after_r2scan": {"lattice_angstrom": [[11.433, -0.094, -0.179], [-0.094, 11.725, 0.252], [-0.179, 0.252, 11.589]], "sites_fractional": [["Sn", 0.1957, 0.7566, 0.387], ["O", 0.936, 0.5686, 0.1797], ["Sn", 0.7392, 0.7852, 0.9911], ["Sn", 0.8011, 0.9594, 0.3465], ["Si", 0.837, 0.253, 0.3895], ["O", 0.3863, 0.5104, 0.6507], ["O", 0.0778, 0.9914, 0.7349], ["Sn", 0.681, 0.2162, 0.589], ["Sn", 0.9335, 0.6693, 0.3072], ["O", 0.1712, 0.2331, 0.1618], ["Sn", 0.1737, 0.1372, 0.7822], ["O", 0.6312, 0.6016, 0.739], ["O", 0.6625, 0.81, 0.1404], ["O", 0.3009, 0.0053, 0.5869], ["O", 0.5659, 0.538, 0.4895], ["O", 0.3325, 0.8269, 0.9062], ["O", 0.0144, 0.2135, 0.7396], ["Sn", 0.0747, 0.2681, 0.5457], ["O", 0.887, 0.5883, 0.6895], ["O", 0.5523, 0.1076, 0.5838], ["O", 0.392, 0.2763, 0.006], ["Sn", 0.3973, 0.3047, 0.8291], ["O", 0.2201, 0.2295, 0.6368], ["Si", 0.8168, 0.5398, 0.1031], ["Si", 0.45, 0.2073, 0.1226], ["O", 0.2405, 0.4305, 0.1432], ["Sn", 0.7718, 0.7095, 0.6993], ["O", 0.0537, 0.6482, 0.439], ["O", 0.3191, 0.6749, 0.5086], ["O", 0.792, 0.1428, 0.7019], ["O", 0.2366, 0.3589, 0.8456], ["O", 0.4643, 0.2993, 0.6671], ["O", 0.9104, 0.053, 0.8767], ["O", 0.8398, 0.965, 0.5096], ["Si", 0.3702, 0.8532, 0.0361], ["O", 0.725, 0.9812, 0.0082], ["O", 0.9229, 0.1954, 0.0963], ["Sn", 0.2307, 0.6987, 0.8646], ["Si", 0.906, 0.3165, 0.0093], ["O", 0.3456, 0.4247, 0.417], ["O", 0.0649, 0.7707, 0.2419], ["O", 0.4046, 0.739, 0.1156], ["Sn", 0.2938, 0.309, 0.3097], ["Sn", 0.1987, 0.3279, 0.0097], ["O", 0.708, 0.5656, 0.1873], ["Sn", 0.2041, 0.0633, 0.1185], ["O", 0.3452, 0.5793, 0.9441], ["O", 0.0911, 0.801, 0.8905], ["Sn", 0.5541, 0.4578, 0.6523], ["O", 0.1668, 0.6646, 0.0386], ["O", 0.8503, 0.2638, 0.8913], ["O", 0.9114, 0.846, 0.0022], ["O", 0.3546, 0.1384, 0.7894], ["Sn", 0.6044, 0.9931, 0.1302], ["Sn", 0.8888, 0.0266, 0.0554], ["O", 0.2716, 0.6374, 0.2926], ["O", 0.1232, 0.059, 0.2773], ["O", 0.368, 0.0953, 0.1543], ["O", 0.1103, 0.8754, 0.4783], ["O", 0.5834, 0.6835, 0.9771], ["Sn", 0.3871, 0.151, 0.6002], ["O", 0.1948, 0.6425, 0.7065], ["O", 0.8042, 0.7718, 0.3459], ["O", 0.6402, 0.9906, 0.2959], ["Sn", 0.0844, 0.8115, 0.0722], ["Sn", 0.4978, 0.6036, 0.8546], ["O", 0.9315, 0.8237, 0.6765], ["O", 0.2496, 0.8949, 0.0963], ["O", 0.3258, 0.1699, 0.4217], ["O", 0.8787, 0.1276, 0.3404], ["O", 0.1762, 0.1537, 0.956], ["Sn", 0.0214, 0.2071, 0.2604], ["O", 0.8191, 0.4097, 0.0576], ["Sn", 0.6879, 0.6586, 0.4312], ["Si", 0.3239, 0.6323, 0.6465], ["O", 0.8857, 0.947, 0.2059], ["Sn", 0.4171, 0.5733, 0.3841], ["O", 0.7013, 0.2445, 0.42], ["Sn", 0.301, 0.5878, 0.1257], ["O", 0.0596, 0.9852, 0.0567], ["O", 0.9023, 0.2762, 0.5146], ["O", 0.6976, 0.3731, 0.6391], ["Sn", 0.968, 0.5427, 0.5561], ["O", 0.4765, 0.9407, 0.0316], ["O", 0.5787, 0.1601, 0.101], ["Sn", 0.0003, 0.9545, 0.5734], ["O", 0.8126, 0.6312, 0.994], ["O", 0.901, 0.3307, 0.29], ["O", 0.4548, 0.5376, 0.205], ["O", 0.5176, 0.4339, 0.8369], ["O", 0.5465, 0.6973, 0.3323], ["O", 0.0838, 0.431, 0.5857], ["O", 0.0746, 0.097, 0.5039], ["Si", 0.8896, 0.1752, 0.7963], ["O", 0.0326, 0.3726, 0.9945], ["O", 0.7705, 0.82, 0.8246], ["Sn", 0.2253, 0.0194, 0.4292], ["O", 0.4394, 0.2918, 0.2271], ["O", 0.2927, 0.8911, 0.3456], ["O", 0.8382, 0.5627, 0.4309], ["Sn", 0.5668, 0.665, 0.1599], ["O", 0.6922, 0.7601, 0.5581], ["O", 0.1262, 0.295, 0.3744], ["Sn", 0.9556, 0.891, 0.8292], ["O", 0.4032, 0.7036, 0.7418]]}, "run_times": ["r²SCAN and HSE06 on the channel's crystal in our DFT code (4 atoms): 11 s on 16 vCPUs (Intel Xeon).", "melt, quench and vibrations of the glass with PET-MAD, 6 runs (105 atoms): 2,353 to 2,868 s each on 4 vCPUs (AMD EPYC).", "r²SCAN relaxation of the glass in our DFT code, 6 runs (105 atoms): 140 to 431 s each on 16 vCPUs (AMD EPYC, Intel Xeon).", "levels of the glass in our DFT code, once with HSE06 and twice with dielectric-dependent PBE0, 6 runs (105 atoms): 284 to 977 s each on 16 vCPUs (AMD EPYC, Intel Xeon).", "melt and quench of the insulator on the channel with PET-MAD, 10 runs (297 atoms): 939 to 1,932 s each on 16 vCPUs (AMD EPYC).", "r²SCAN relaxation of the stack in our DFT code, 10 runs (387 atoms): 397 to 1,516 s each on 16 vCPUs (Intel Xeon)."]}